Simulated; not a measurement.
{"formula": "CoFeSe4", "space_group": "P2/m", "property": "band gap", "method": {"name": "HSE06, without phonons or spin–orbit coupling", "program": "dft", "known_error": "In our tests HSE06 left no gap in two magnets that are measured to have one of about 1 eV or more."}, "notes": ["The calculation keeps the crystal's symmetry, so it could miss a gap that needs orbitals or charges to order, or atoms to pair.", "The remaining notes are on the crystal's structure and ground state.", "Without a U, r²SCAN+rVV10 can turn an insulating sulfide or selenide with moments into a metal, as r²SCAN did GaV₄S₈ in our tests, though most such metals had no gap in HSE06 either.", "r²SCAN+rVV10 can give a metal moments that are too large, or that the real one lacks, and can choose the wrong order."], "caution": "The crystal's structure or ground state is in some doubt; see the notes after the results.", "values": {"band_gap_eV": 0.0}, "structure": {"cell": {"a": 5.214, "b": 3.51, "c": 6.085, "beta": 90.29}, "sites": [["Co", "1a", 0, 0, 0], ["Fe", "1f", 0, 0.5, 0.5], ["Se", "2m", 0.2462, 0, 0.3279], ["Se", "2n", 0.2431, 0.5, 0.8412]], "relaxed_in": "r²SCAN+rVV10", "starting_structure": "a calculated one from the Alexandria database"}, "ground_state": {"method": "r²SCAN+rVV10", "program": "dft", "energy_above_hull_meV_per_atom": 69, "band_gap_eV": 0.0, "magnetic_order": "antiferromagnetic"}, "notes_on_the_results": {"notes": ["The remaining notes are on the crystal's structure and ground state.", "In its magnetic order, a distortion shifts atoms by up to 0.02 Å, which is averaged out in the structure that is given."]}, "run_times": {"this_property": ["HSE06 single point with band energies, 2 runs (24 atoms, 42 k-points, bands at 12 k-points, spin-polarised): 3.9 to 6.0 min each on 32 vCPUs (AMD EPYC).", "PBEsol+U single point, 6 runs (24 atoms, 9 k-points, spin-polarised): 20 to 34 s each on 4 vCPUs (AMD EPYC), summing to 2.7 min.", "PBEsol+U search for the lowest filling of the orbitals (24 atoms, 9 k-points, spin-polarised, light settings): 17 min on 4 vCPUs (AMD EPYC).", "Together these used 6.6 vCPU-hours."]}}